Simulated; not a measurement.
{"formula": "Co5Pt4", "space_group": "I4/mmm", "property": "Bader charges", "method": {"name": "r²SCAN, with Bader's analysis of the density", "program": "our DFT code", "known_error": "In our tests on over 100 crystals, our DFT code's and VASP's mean charges of an element differed by 0.01 e in the median, and by about 0.3 e at most, in perchlorates, where our DFT code's match a calculation with all the electrons."}, "notes": ["Sites are numbered by element in the order of the structure's list, and are given only where an element's atoms differ by 0.05 e or more.", "A Bader charge is not an oxidation state: in a salt it's usually smaller, and in an alloy it also counts how the atoms share the space.", "Our own script averages the atoms' charges, and gives any maximum of the density on a bond between two like atoms of a non-metal or metalloid to those atoms.", "Electrons between the atoms, as in an electride, count as an atom's unless the density has a maximum there.", "The values leave out spin–orbit coupling.", "The remaining notes are on the crystal's structure and ground state.", "r²SCAN puts the magnetic metals Cr, Fe and Co too low in energy beside many of their compounds, so one that has been made can seem unstable, most of all where that element is among its competing phases.", "r²SCAN can give a metal moments that are too large, or that the real one lacks, and can choose the wrong order."], "values": {"mean_charges_e": {"Co": 0.43, "Pt": -0.53}, "charges_of_unlike_sites_e": {"Co1": 0.57, "Co2": 0.39}, "mean_basin_volumes_Å3": {"Co": 10.3, "Pt": 16.6}}, "structure": {"cell": {"a": 7.953, "c": 3.73}, "sites": [["Co", "2a", 0, 0, 0], ["Co", "8i", 0.3492, 0, 0], ["Pt", "8h", 0.3337, 0.3337, 0]], "relaxed_in": "r²SCAN", "starting_structure": "a calculated one from the Alexandria database"}, "ground_state": {"method": "r²SCAN", "program": "our DFT code", "energy_above_hull_meV_per_atom": 61, "magnetic_order": "ferromagnetic"}, "notes_on_the_results": {"notes": ["The remaining notes are on the crystal's structure and ground state.", "Another structure of this formula, one from Alexandria in space group I4/mmm too but with its atoms arranged differently, lies 39 meV per atom below the crystal."]}, "run_times": {"this_property": ["Our DFT code, r²SCAN single point with Bader charges (9 atoms, 1,029 k-points, spin-polarised): 40 s on 16 vCPUs (AMD EPYC)."]}}